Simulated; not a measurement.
{"formula": "Ag2TiF6", "space_group": "P4_2/mnm", "property": "point defect", "of": {"defect": "O on F's site", "site": ["F", "8j", 0.3226, 0.3226, 0.3683]}, "method": {"name": "HSE06 supercell at one k-point, with the atoms held where r²SCAN left them after a search in PBEsol, and corrected for its size", "program": "VASP 6.6.1, with our DFT code for the band gap and the permittivities, and pydefect 0.10.1 for the correction", "known_error": "Only two deep acceptors' levels were checked, which were 0.06 and 0.13 eV deeper than measured; it binds localised holes less deeply than our study in r²SCAN, by up to 2 eV in the widest gaps."}, "notes": ["Only the nearest neighbours are listed, so longer bonds may be left out.", "The remaining notes are on the crystal's structure and ground state.", "r²SCAN puts Cu's and Ag's filled d levels too high, so such a compound's gap is typically 1 to 2 eV too narrow, and can close."], "caution": "Some of these results are doubtful; see the notes after them.", "structure": {"cell": {"a": 5.188, "c": 10.321}, "sites": [["Ag", "4e", 0, 0, 0.3406], ["Ti", "2a", 0, 0, 0], ["F", "4f", 0.2548, 0.2548, 0], ["F", "8j", 0.3226, 0.3226, 0.3683]], "relaxed_in": "r²SCAN", "starting_structure": "a calculated one from the Alexandria database"}, "values": {"host_band_gap_eV": 4.22, "stable_charges": [0, -1], "further_charges_may_be_stable": true, "transition_levels": [{"charges": "0/-1", "above_valence_band_eV": 1.43, "below_conduction_band_eV": 2.79}]}, "ground_state": {"method": "r²SCAN", "program": "our DFT code", "energy_above_hull_meV_per_atom": 11, "magnetic_order": "none"}, "notes_on_the_results": {"notes": ["Charges from +1 to −1 were calculated, in a supercell of 72 atoms whose images lie 10.4 Å apart. There, at one mean-value k-point, away from Γ, VASP relaxed ten defect structures with PBEsol, and then, with r²SCAN, the best at each charge that the defect held. A relaxation stops, often at its first step in the second functional, once it is predicted to gain under 4 meV more in the first or 8 meV in the second, and that gain is counted. One that runs out of steps may have up to 50 meV left. The size correction (after Kumagai and Oba) uses a static permittivity of 7.8 to 8.9 by axis. Of two sites it is on the one that is lowest at a charge of −1, by 0.04 eV in PBEsol. Its other charges were started only there, and on another site its levels may differ.", "VASP then ran HSE06 on three of the defect's structures and on the perfect cell, with the atoms held. Those are the states that were stable in r²SCAN or might become so, and the hybrid hasn't tested any other charge. The valence-band top is the perfect cell's highest level, moved by r²SCAN's step from its k-point to the true top, and the gap of 4.2 eV is HSE06's by our DFT code.", "As the Fermi level rises through the gap, the defect's charge goes from 0 to −1. (0/−1) lies 1.43 eV above the valence-band top and 2.79 eV below the conduction-band bottom. No positive state was found to be stable in the gap (but no starting structure put a second hole into the first one's distortion).", "Counting from the valence-band top, the study from r²SCAN's energies, in the same gap, has (0/−1) at 1.92 eV. That study's energy at a charge of 0 isn't plain r²SCAN's, whose self-interaction tends to spread a carrier. The trapped hole's energy is taken from its orbital, as calculated in the same structure without that carrier.", "At a charge of −1, it has 1 Ti at 1.74 Å, where F had 1 Ti at 1.88 Å. At a charge of 0, with one unpaired electron and 75% of the atoms' spin on one Ag and one O, it has 1 Ti at 1.80 Å and 1 Ag at 2.10 Å, where F had 1 Ti at 1.88 Å.", "At a charge of −1, HSE06 leaves a force of 0.9 eV/Å, net of any in the perfect cell, on an atom, so that state might gain up to some tenths of an eV by relaxing. With self-interaction taken out, the study in r²SCAN traps a hole 1.92 eV from the valence-band top, at a charge of 0. Methods can differ by half an eV or more on such a carrier, even on one structure.", "At a charge of +1, r²SCAN's own state would be stable. It is left out, since this method can't put a further hole's energy on the same footing as the trapped first one's, so the defect may well turn positive.", "HSE06 often makes so wide a gap too narrow, by a few tenths of an eV or, in the widest, by over 2 eV, so levels may lie further from one edge or both than is given, and one just inside the true gap may be missed.", "The remaining notes are on the crystal's structure and ground state.", "The crystal lies 11 meV per atom above another structure of this formula, one built by analogy with a form of Li₂HfF₆, in space group P-31m."]}, "run_times": {"this_property": ["Our DFT code, r²SCAN single point, 2 runs (18 atoms): 8 s (36 k-points) and 12 s (150 k-points) on 4 vCPUs (Intel Xeon).", "Our DFT code, HSE06 single point with band energies (18 atoms, 75 k-points, bands at 1 k-point): 80 s on 16 vCPUs (Intel Xeon).", "Our DFT code, r²SCAN single point with band energies (18 atoms, 64 k-points, bands at 4 k-points): 11 s on 4 vCPUs (Intel Xeon).", "Our DFT code, r²SCAN DFPT Γ-point phonons, permittivity and Born charges with their ground state (18 atoms, 64 k-points, further k-points of its own for the field's response): 52 s on 16 vCPUs (AMD EPYC).", "pydefect, finite-size charge corrections, 18 runs: 2 to 4 s each on 4 vCPUs (AMD EPYC), summing to 53 s.", "Its runs, timed or not, include those on the perfect crystal, and the semilocal search for the defect's structures."]}}